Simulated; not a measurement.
{"formula": "InBrF", "space_group": "C2/m", "property": "one free layer's structure and bands, and the energy to peel it off the crystal", "method": {"name": "r²SCAN+rVV10, with HSE06 for the gap that is marked so", "program": "dft", "known_error": "In our tests its exfoliation energies lay within the wide scatter of measurements for three crystals and 35% under the one measurement for a fourth, the gaps of 11 monolayers were on average a fifth narrower than tunnelling spectra give on a substrate (which itself narrows them), and the ionisation energies of three dichalcogenides were within 0.15 eV of the usual values on a substrate, so that with the narrow gaps their affinities came out 0.4 to 0.6 eV too large, while wide-gap BN's ionisation energy was 1.5 eV too small. Those tests were all without HSE06."}, "notes": ["Here k is in the reciprocal vectors of the layer's cell.", "The layer's values leave out spin–orbit coupling.", "The shortest contact between the crystal's layers is Br–Br.", "The layer was relaxed with about 14 Å of vacuum between its images, keeping its symmetry, and wasn't tested for distortions or unstable vibrations. Its cell is converged to about 0.3% by its stress, with any steps made between relaxations in fixed cells.", "The space group and the ground state are the bulk crystal's, as are the sizes of the errors in the later notes, though their warnings about the method hold for the layer too.", "The remaining notes are on the crystal's structure and ground state.", "The gap of a halide in r²SCAN+rVV10 is typically 25 to 35% too narrow, by our tests."], "caution": "Some of these results are doubtful; see the notes after them.", "values": {"exfoliation_energy_meV_per_Å2": 9.1, "exfoliation_energy_meV_per_atom": 30, "layer_band_gap_eV": 3.03, "layer_gap_is_direct": null, "layer_least_direct_gap_eV": 3.05, "layer_least_direct_gap_at": "k = (0, 0.5)", "layer_band_gap_hse06_eV": 3.56, "layer_ionisation_energy_eV": 7.18, "layer_electron_affinity_eV": 4.16, "layer_magnetic_order": "none", "layer_thickness_between_outermost_nuclei_Å": 5.22, "layer_strain_when_freed_percent": {"least": -0.5, "greatest": 0.0}, "layer_spacing_in_the_crystal_Å": 7.72, "shortest_contact_between_layers_Å": 3.86}, "structure": {"free_layer": {"layer_group_in_its_standard_setting": "c2/m11", "cell": {"a": 3.818, "b": 5.483, "gamma": 110.37}, "columns": ["element", "x", "y", "height_Å"], "atoms": [["In", 0.113, 0.226, -0.722], ["In", 0.887, 0.774, 0.722], ["Br", 0.6259, 0.2519, -2.611], ["Br", 0.3741, 0.7481, 2.611], ["F", 0.318, 0.6361, -0.548], ["F", 0.682, 0.3639, 0.548]], "relaxed_in": "r²SCAN+rVV10"}, "bulk_crystal": {"cell": {"a": 10.328, "b": 3.818, "c": 9.088, "beta": 121.88}, "sites": [["In", "4i", 0.156, 0, 0.0921], ["Br", "4i", 0.2173, 0, 0.6633], ["F", "4i", 0.3508, 0, 0.0715]], "relaxed_in": "r²SCAN+rVV10", "starting_structure": "a calculated one from the Alexandria database"}}, "ground_state": {"method": "r²SCAN+rVV10", "program": "dft", "energy_above_hull_meV_per_atom": 9, "magnetic_order": "none"}, "notes_on_the_results": {"notes": ["The layer's gap comes out indirect, with its valence top at a point near k = (0.14, 0.43) and its conduction bottom at k = (0, 0.5), but by under 0.1 eV, too little for the method to settle.", "In HSE06, by the DFT code, at the same positions and without spin–orbit coupling, the layer's gap is 3.56 eV, direct or nearly so. The crystal's gap in HSE06 is 3.25 eV."]}, "run_times": {"this_property": ["r²SCAN+rVV10 single point, 7 runs (6 atoms): from 7 s (36 k-points, cell with vacuum) to 11 s (144 k-points) on 4 vCPUs (AMD EPYC), summing to 59 s.", "r²SCAN+rVV10 relaxation in a fixed cell, 4 runs (6 atoms, 36 k-points, cell with vacuum, 5 steps): 8 to 11 s each on 4 vCPUs (AMD EPYC), summing to 37 s.", "r²SCAN+rVV10 single point with band energies (6 atoms, 36 k-points, bands at 61 k-points, cell with vacuum): 7 s on 16 vCPUs (AMD EPYC).", "r²SCAN+rVV10 single point with band energies (6 atoms, 36 k-points, bands at 13 k-points, cell with vacuum): 7 s on 4 vCPUs (AMD EPYC).", "HSE06 single point with band energies, 2 runs (6 atoms): 9 s (15 k-points, bands at 2 k-points, cell with vacuum) and 13 s (81 k-points, bands at 4 k-points) on 16 vCPUs (AMD EPYC).", "Together these used 15 vCPU-minutes."]}}